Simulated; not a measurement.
{"molecule": "TaCl(NH2)", "what": "How amidochlorotantalum ionises, takes up an electron and breaks into ions, in the gas", "formula": "H2ClNTa", "ligands": {"NH2": "amido"}, "about": "Each species is calculated as one molecule in vacuum, in its lowest form found. Molecules are chosen to fill series, and some have never been made.", "series": ["The ions of MCl(NH2), in the gas", "The ions of Ta(NH2)X, in the gas", "The ions of TaClX, in the gas", "The ions of TaClₙ(NH2), in the gas", "The ions of TaCl₂₋ₙ(NH2)ₙ, in the gas", "Ions by the loss of Cl from MCl(NH2), in the gas", "Ions by the loss of X from Ta(NH2)X, in the gas", "Ions by the loss of Cl from TaClX, in the gas", "Ions by the loss of Cl from TaClₙ(NH2), in the gas", "Ions by the loss of NH2 from MCl(NH2), in the gas", "Ions by the loss of NH2 from Ta(NH2)X, in the gas", "Ions by the loss of X from TaClX, in the gas", "Ions by the loss of NH2 from TaClₙ(NH2), in the gas"], "method": {"program": "PySCF 2.15.1, with density fitting. Our own code converges most of its orbitals, by direct minimisation, moves the atoms, and does some of its sums in a faster order.", "structures": "Relaxed in ωB97X-D3(BJ) and def2-TZVP (def2-SVP on C and H past 12 atoms), with core potentials beyond Kr, and with diffuse s and p functions for an anion. Differences of its forces gave the harmonic vibrations. Hirshfeld's charges and spins rest on spherical, spin-restricted Hartree–Fock atoms in their ground configurations, with fractional fillings.", "search": "A neutral's shapes, conformers and spins were searched with the learned potential OrbMol-v2, and then with DFT. Each ion was relaxed in its likely spins, first in def2-SVP, from the neutral's structure, from forms that the potential proposed and, with up to 8 atoms, from stretched and bent ones. It's the lowest form that any start reached, even if its bonds changed. Other isomers weren't searched for, and may lie lower.", "energies": "Differences of single points on those structures, with all electrons and scalar relativity (X2C), in x2c-TZVPPall with diffuse s, p and d functions (on H, x2c-TZVPall with a diffuse s). Each electronic state is the lowest found in ωB97X-D3(BJ), and the other methods start from it. Open shells are unrestricted, and so is a singlet where that was found to lower it. The main method is ωB97M-V, whose VV10 term is added after convergence, and B2GP-PLYP is a double hybrid. Each species has the spin that is lowest in ωB97M-V, unless all three other functionals put another lower. PBE0, and r²SCAN more so, tend to spread a hole or an extra electron too widely, which makes such ions too stable. An anion counts only if it holds its electron, in ωB97M-V and at its own structure, since the energy of one that doesn't depends on the basis.", "CCSD(T)": "On BHandHLYP's determinant of the same state, in x2c-QZVPPall with diffuse s to f functions (on H, x2c-TZVPPall with diffuse s and p). The empty orbitals are cut to the natural ones with fillings over about 10⁻⁴, and MP2 adds the rest. The valence is correlated, with the outer core of groups 1 to 12 and the filled d shell of groups 13 and 14. It isn't extrapolated to a complete basis.", "shared_terms": "Every method's value includes the same spin–orbit shift, from two-component X2C with Boettger's screening, in a split-valence basis, with 30% exact and 70% non-collinear Slater exchange, whose spin part is scaled where a transition metal's spin would otherwise change. In tests that scaling itself lowered a state by up to 0.14 eV (2% of an ionisation energy), and which states had it isn't recorded. The shift can also miss much of a degenerate level's lowering, which matters most in small radicals of heavy metals. Adiabatic values and thresholds are for 0 K, with the same unscaled zero-point energies. Vertical ones have none. An affinity is positive where the anion lies below the neutral.", "neutrals_whose_search_was_refined_in_PBE0-D3(BJ)_in_dft": ["TaCl", "NH2"]}, "checks_against_measurements": ["On 24 measured vertical ionisation energies of transition metals' compounds (d⁰ and d¹⁰ halides and oxides, metallocenes and two carbonyls), ωB97M-V is off by a mean of 0.22 eV (2.3%), which passes the limit of 5% that was set beforehand, as do its trends. It had no case like this one, so this counts as unchecked.", "On 23 measured adiabatic ionisation energies of transition metals' compounds (small oxides, carbonyls, Cp compounds and three monofluorides), ωB97M-V is off by a mean of 0.22 eV (2.9%), which passes the limit of 5% that was set beforehand, as do its trends. It had no case like this one, so this counts as unchecked.", "On 36 measured adiabatic electron affinities of transition metals' compounds (mostly oxides and carbonyls, with only two halides), ωB97M-V is off by a mean of 0.20 eV (9.8%), which passes the limit of 12% that was set beforehand, as do its trends. It had no case like this one, so this counts as unchecked.", "On 14 measured vertical detachment energies (two thirds of them of metal halides' closed-shell anions), ωB97M-V is off by a mean of 0.13 eV (2.7%), but that is too few to judge. It gave no value for 1 more. Its mean signed error is -2.0%, and its largest is 0.22 eV. Its differences between related molecules are 17% off, and 5 of the 5 that are clearly not zero have the right sign. The other methods' mean errors are PBE0-D3(BJ) 11.1% on 14, r²SCAN-D4 15.0% on 14, B2GP-PLYP-D3(BJ) 5.4% on 14, CCSD(T) 1.2% on 14.", "On 16 measured thresholds of dissociative ionisation (of halomethanes, three hydrides and three carbonyls), ωB97M-V is off by a mean of 0.25 eV (2.1%), which passes the limit of 3% that was set beforehand, as do its trends. It had no case like this one, so this counts as unchecked.", "Vertical affinities and the other thresholds have no check of their own."], "check_of_the_search": "120 of these molecules, of up to 25 atoms, were drawn at random and calculated again from other starts, with twice the search. Of 63 main-group ones, 59 kept their ionisation energies and adiabatic affinity within 0.05 eV (about 0.5% of an ionisation energy), and in 1 a value changed by over 0.2 eV or only one search found the ion. Of 57 with a transition metal, 54 kept their ionisation energies and adiabatic affinity within 0.05 eV (about 0.5% of an ionisation energy), and in none a value changed by over 0.2 eV or only one search found the ion.", "check_in_a_second_code": "Psi4 1.11 repeated ωB97M-V's single points for 56 small molecules drawn at random, from its own first guess and with no search for the electronic state. Of 99 adiabatic ionisation energies and affinities, 88 agree within 0.02 eV (about 0.2% of an ionisation energy, or 1% of an affinity), and 9 differ by over 0.1 eV. In 8 of those Psi4's total energies are the higher, as they would be if it stopped in a higher state. The median difference is 0.3 meV. ", "doubts": ["Some of these results are doubtful; see the notes after them."], "ionisation": {"vertical_ionisation_energy": {"eV": {"ωB97M-V": 7.44, "PBE0-D3(BJ)": 7.23, "r²SCAN-D4": 7.25, "B2GP-PLYP-D3(BJ)": 7.24, "CCSD(T)": 7.36}, "agreement": "They agree on its sign, and span 0.21 eV (3% of ωB97M-V's).", "of_which_eV": {"spin–orbit": 0.08}}, "adiabatic_ionisation_energy": {"eV": {"ωB97M-V": 7.23, "PBE0-D3(BJ)": 7.01, "r²SCAN-D4": 7.02, "B2GP-PLYP-D3(BJ)": 7.07, "CCSD(T)": 7.22}, "agreement": "They agree on its sign, and span 0.22 eV (3% of ωB97M-V's).", "of_which_eV": {"zero-point": 0.02, "spin–orbit": 0.11}}, "the_ion's_relaxation_from_the_neutral's_structure_in_ωB97M-V_eV": -0.27, "the_orbital_that_is_emptied_in_ωB97M-V": {"percent_on": {"Ta 6s": 55, "Ta 5d": 41}, "rms_radius_Å": 1.7, "without_that_electron_it_is_a": "triplet"}}, "attachment": {"vertical_electron_affinity": {"eV": {"ωB97M-V": 0.71, "PBE0-D3(BJ)": 0.74, "r²SCAN-D4": 0.56, "B2GP-PLYP-D3(BJ)": 0.73, "CCSD(T)": 0.81}, "agreement": "They agree on its sign, and span 0.25 eV (35% of ωB97M-V's).", "of_which_eV": {"spin–orbit": -0.18}}, "adiabatic_electron_affinity": {"eV": {"ωB97M-V": 0.87, "PBE0-D3(BJ)": 0.82, "r²SCAN-D4": 0.64, "B2GP-PLYP-D3(BJ)": 0.9, "CCSD(T)": 0.97}, "agreement": "They agree on its sign, and span 0.33 eV (38% of ωB97M-V's).", "of_which_eV": {"zero-point": 0.04, "spin–orbit": -0.18}}, "anion's_vertical_detachment_energy": {"eV": {"ωB97M-V": 1.29, "PBE0-D3(BJ)": 0.99, "r²SCAN-D4": 0.87, "B2GP-PLYP-D3(BJ)": 1.17, "CCSD(T)": 1.26}, "agreement": "They agree on its sign, and span 0.42 eV (33% of ωB97M-V's).", "of_which_eV": {"spin–orbit": 0.04}}, "the_ion's_relaxation_from_the_neutral's_structure_in_ωB97M-V_eV": -0.11, "the_extra_electron's_orbital_in_the_relaxed_anion_in_ωB97M-V": {"percent_on": {"Ta 6s": 63, "Ta 5d": 29, "beyond the free atoms' filled and partly filled shells": 6}, "rms_radius_Å": 2.3, "without_that_electron_it_is_a": "quartet"}}, "breaking": {"a_threshold_is": "The least energy that an electron has to bring, for two parts at rest in their lowest forms. An ion can appear later than that, since no barrier or rate of breaking is calculated, and attachment happens only at the molecule's resonances, which aren't calculated either. A negative threshold means that the step gives out energy. To break a bond into neutrals or an ion pair, an electron usually has to excite the molecule first, which can take several eV more than the energy given. Only the breaks that are listed were calculated, and another, such as one within a ligand or the loss of H2 or HX, may need less.", "breaks": [{"parts": [{"species": "Ta(NH2)", "name": "amidotantalum", "spins": {"Ta(NH2)": "triplet", "Ta(NH2)⁺": "quartet", "Ta(NH2)⁻": "quartet"}, "in_ωB97M-V_eV": {"adiabatic ionisation energy": 7.0, "adiabatic electron affinity": 0.16}}, {"species": "Cl", "name": "chlorine atom", "spins": {"Cl": "doublet", "Cl⁺": "triplet", "Cl⁻": "singlet"}, "in_ωB97M-V_eV": {"adiabatic ionisation energy": 12.99, "adiabatic electron affinity": 3.59}}], "thresholds": [{"bond dissociation energy at 0 K": "TaCl(NH2) → Ta(NH2) + Cl", "eV": {"ωB97M-V": 5.02, "PBE0-D3(BJ)": 5.0, "r²SCAN-D4": 5.11, "B2GP-PLYP-D3(BJ)": 5.03, "CCSD(T)": 4.95}, "agreement": "They agree on its sign, and span 0.16 eV (3% of ωB97M-V's).", "of_which_eV": {"zero-point": -0.03, "spin–orbit": -0.12}}, {"dissociative ionisation": "e⁻ + TaCl(NH2) → Ta(NH2)⁺ + Cl + 2 e⁻", "eV": {"ωB97M-V": 12.02, "PBE0-D3(BJ)": 11.76, "r²SCAN-D4": 11.89, "B2GP-PLYP-D3(BJ)": 11.91, "CCSD(T)": 11.95}, "agreement": "They agree on its sign, and span 0.26 eV (2% of ωB97M-V's).", "of_which_eV": {"zero-point": -0.03, "spin–orbit": 0.1}, "dissociation_energy_of_TaCl(NH2)⁺_into_these_in_ωB97M-V_eV": 4.79}, {"dissociative ionisation": "e⁻ + TaCl(NH2) → Ta(NH2) + Cl⁺ + 2 e⁻", "eV": {"ωB97M-V": 18.01, "PBE0-D3(BJ)": 17.97, "r²SCAN-D4": 18.14, "B2GP-PLYP-D3(BJ)": 17.91, "CCSD(T)": 17.85}, "agreement": "They agree on its sign, and span 0.29 eV (2% of ωB97M-V's).", "of_which_eV": {"zero-point": -0.03, "spin–orbit": -0.09}, "dissociation_energy_of_TaCl(NH2)⁺_into_these_in_ωB97M-V_eV": 10.77}, {"dissociative attachment": "e⁻ + TaCl(NH2) → Ta(NH2)⁻ + Cl", "eV": {"ωB97M-V": 4.86, "PBE0-D3(BJ)": 4.72, "r²SCAN-D4": 4.89, "B2GP-PLYP-D3(BJ)": 4.89, "CCSD(T)": 4.65}, "agreement": "They agree on its sign, and span 0.24 eV (5% of ωB97M-V's).", "of_which_eV": {"zero-point": -0.07, "spin–orbit": 0.14}, "dissociation_energy_of_TaCl(NH2)⁻_into_these_in_ωB97M-V_eV": 5.73}, {"dissociative attachment": "e⁻ + TaCl(NH2) → Ta(NH2) + Cl⁻", "eV": {"ωB97M-V": 1.43, "PBE0-D3(BJ)": 1.48, "r²SCAN-D4": 1.54, "B2GP-PLYP-D3(BJ)": 1.52, "CCSD(T)": 1.43}, "agreement": "They agree on its sign, and span 0.11 eV (8% of ωB97M-V's).", "of_which_eV": {"zero-point": -0.03, "spin–orbit": -0.08}, "dissociation_energy_of_TaCl(NH2)⁻_into_these_in_ωB97M-V_eV": 2.3}, {"ion pair": "e⁻ + TaCl(NH2) → Ta(NH2)⁺ + Cl⁻ + e⁻", "eV": {"ωB97M-V": 8.44, "PBE0-D3(BJ)": 8.24, "r²SCAN-D4": 8.32, "B2GP-PLYP-D3(BJ)": 8.4, "CCSD(T)": 8.42}, "agreement": "They agree on its sign, and span 0.20 eV (2% of ωB97M-V's).", "of_which_eV": {"zero-point": -0.03, "spin–orbit": 0.14}}]}, {"parts": [{"species": "TaCl", "name": "tantalum monochloride", "spins": {"TaCl": "triplet", "TaCl⁺": "quartet", "TaCl⁻": "quartet"}, "in_ωB97M-V_eV": {"adiabatic ionisation energy": 7.61, "adiabatic electron affinity": 1.12}}, {"species": "NH2", "name": "amino radical", "spins": {"NH2": "doublet", "NH2⁺": "triplet", "NH2⁻": "singlet"}, "in_ωB97M-V_eV": {"adiabatic ionisation energy": 11.11, "adiabatic electron affinity": 0.67}}], "thresholds": [{"bond dissociation energy at 0 K": "TaCl(NH2) → TaCl + NH2", "eV": {"ωB97M-V": 4.59, "PBE0-D3(BJ)": 4.65, "r²SCAN-D4": 4.79, "B2GP-PLYP-D3(BJ)": 4.67, "CCSD(T)": 4.56}, "agreement": "They agree on its sign, and span 0.23 eV (5% of ωB97M-V's).", "of_which_eV": {"zero-point": -0.14, "spin–orbit": -0.16}}, {"dissociative ionisation": "e⁻ + TaCl(NH2) → TaCl⁺ + NH2 + 2 e⁻", "eV": {"ωB97M-V": 12.2, "PBE0-D3(BJ)": 11.92, "r²SCAN-D4": 11.96, "B2GP-PLYP-D3(BJ)": 12.09, "CCSD(T)": 12.11}, "agreement": "They agree on its sign, and span 0.28 eV (2% of ωB97M-V's).", "of_which_eV": {"zero-point": -0.13, "spin–orbit": 0.19}, "dissociation_energy_of_TaCl(NH2)⁺_into_these_in_ωB97M-V_eV": 4.97}, {"dissociative ionisation": "e⁻ + TaCl(NH2) → TaCl + NH2⁺ + 2 e⁻", "eV": {"ωB97M-V": 15.7, "PBE0-D3(BJ)": 15.75, "r²SCAN-D4": 15.88, "B2GP-PLYP-D3(BJ)": 15.75, "CCSD(T)": 15.69}, "agreement": "They agree on its sign, and span 0.19 eV (1% of ωB97M-V's).", "of_which_eV": {"zero-point": -0.2, "spin–orbit": -0.16}, "dissociation_energy_of_TaCl(NH2)⁺_into_these_in_ωB97M-V_eV": 8.47}, {"dissociative attachment": "e⁻ + TaCl(NH2) → TaCl⁻ + NH2", "eV": {"ωB97M-V": 3.47, "PBE0-D3(BJ)": 3.43, "r²SCAN-D4": 3.53, "B2GP-PLYP-D3(BJ)": 3.51, "CCSD(T)": 3.41}, "agreement": "They agree on its sign, and span 0.12 eV (3% of ωB97M-V's).", "of_which_eV": {"zero-point": -0.15, "spin–orbit": -0.12}, "dissociation_energy_of_TaCl(NH2)⁻_into_these_in_ωB97M-V_eV": 4.34}, {"dissociative attachment": "e⁻ + TaCl(NH2) → TaCl + NH2⁻", "eV": {"ωB97M-V": 3.92, "PBE0-D3(BJ)": 4.11, "r²SCAN-D4": 4.26, "B2GP-PLYP-D3(BJ)": 4.03, "CCSD(T)": 3.84}, "agreement": "They agree on its sign, and span 0.42 eV (11% of ωB97M-V's).", "of_which_eV": {"zero-point": -0.15, "spin–orbit": -0.16}, "dissociation_energy_of_TaCl(NH2)⁻_into_these_in_ωB97M-V_eV": 4.79}, {"ion pair": "e⁻ + TaCl(NH2) → TaCl⁺ + NH2⁻ + e⁻", "eV": {"ωB97M-V": 11.53, "PBE0-D3(BJ)": 11.38, "r²SCAN-D4": 11.42, "B2GP-PLYP-D3(BJ)": 11.45, "CCSD(T)": 11.39}, "agreement": "They agree on its sign, and span 0.15 eV (1% of ωB97M-V's).", "of_which_eV": {"zero-point": -0.15, "spin–orbit": 0.19}}]}], "notes": ["In ωB97M-V the lowest dissociative ionisation here is e⁻ + TaCl(NH2) → Ta(NH2)⁺ + Cl + 2 e⁻, at 12.02 eV. It's the lowest in the other methods too.", "In ωB97M-V the lowest dissociative attachment here is e⁻ + TaCl(NH2) → Ta(NH2) + Cl⁻, at 1.43 eV. It's the lowest in the other methods too."]}, "structures": [{"species": "TaCl(NH2)", "spin": "doublet", "⟨S²⟩_in_ωB97M-V": 0.95, "spins_relaxed": ["doublet", "quartet"], "electronic_energies_of_other_low_spins_over_this_one_eV": {"quartet": {"ωB97M-V": 0.13, "PBE0-D3(BJ)": -0.13, "r²SCAN-D4": -0.06, "B2GP-PLYP-D3(BJ)": 0.0}}, "starts_relaxed": {"by the learned potential": 50, "by DFT": 10}, "in_ωB97X-D3(BJ)": {"parts": [{"part": "Ta", "count": 1, "Hirshfeld_charge_e": 0.29, "Hirshfeld_spin": 0.99}, {"part": "Cl", "count": 1, "distances_Å": {"Ta–Cl": 2.285}, "Hirshfeld_charge_e": -0.19, "Hirshfeld_spin": 0.01}, {"part": "NH2", "count": 1, "distances_Å": {"Ta–N": 1.945}, "Hirshfeld_charge_e": -0.09, "Hirshfeld_spin": 0.0}], "angles_degrees": {"Cl–Ta–N": [147]}, "zero_point_energy_eV": 0.685, "harmonic_wavenumbers_cm⁻¹": "96 211 383 410 559 717 1547 3469 3665", "atoms_Å": "Ta 0.000 0.000 0.000; Cl 1.484 -1.559 -0.769; N -1.700 0.339 0.882; H -2.459 -0.212 1.253; H -1.900 1.330 1.035"}}, {"species": "TaCl(NH2)⁺", "spin": "triplet", "⟨S²⟩_in_ωB97M-V": 2.01, "spins_relaxed": ["singlet", "triplet"], "electronic_energies_of_other_low_spins_over_this_one_eV": {"singlet": {"ωB97M-V": 0.06, "PBE0-D3(BJ)": 0.14, "r²SCAN-D4": 0.14, "B2GP-PLYP-D3(BJ)": 0.12, "note": "This is a mixture of spins (⟨S²⟩ is 0.86 in ωB97M-V), so the pure singlet's gap may differ much. It's probably about twice as large."}}, "starts_relaxed": {"by the learned potential": 40, "by DFT": 12}, "in_ωB97X-D3(BJ)": {"parts": [{"part": "Ta", "count": 1, "Hirshfeld_charge_e": 0.92, "Hirshfeld_spin": 1.93}, {"part": "Cl", "count": 1, "distances_Å": {"Ta–Cl": 2.215}, "Hirshfeld_charge_e": 0.0, "Hirshfeld_spin": 0.05}, {"part": "NH2", "count": 1, "distances_Å": {"Ta–N": 1.904}, "Hirshfeld_charge_e": 0.08, "Hirshfeld_spin": 0.02}], "angles_degrees": {"Cl–Ta–N": [120]}, "zero_point_energy_eV": 0.709, "harmonic_wavenumbers_cm⁻¹": "110 224 457 560 694 767 1558 3481 3581", "atoms_Å": "Ta 0.000 0.000 0.000; Cl 0.972 -1.727 -0.990; N -1.767 -0.155 0.692; H -2.242 -1.014 0.958; H -2.425 0.624 0.750"}}, {"species": "TaCl(NH2)⁻", "spin": "triplet", "⟨S²⟩_in_ωB97M-V": 2.03, "spins_relaxed": ["singlet", "triplet", "quintet"], "electronic_energies_of_other_low_spins_over_this_one_eV": {"singlet": {"ωB97M-V": 0.32, "PBE0-D3(BJ)": 0.23, "r²SCAN-D4": -0.06, "B2GP-PLYP-D3(BJ)": 0.2, "note": "This is a mixture of spins (⟨S²⟩ is 1.00 in ωB97M-V), so the pure singlet's gap may differ much. It's probably about twice as large."}}, "starts_relaxed": {"by the learned potential": 60, "by DFT": 18}, "in_ωB97X-D3(BJ)": {"parts": [{"part": "Ta", "count": 1, "Hirshfeld_charge_e": -0.35, "Hirshfeld_spin": 1.99}, {"part": "Cl", "count": 1, "distances_Å": {"Ta–Cl": 2.388}, "Hirshfeld_charge_e": -0.37, "Hirshfeld_spin": 0.01}, {"part": "NH2", "count": 1, "distances_Å": {"Ta–N": 2.014}, "Hirshfeld_charge_e": -0.28, "Hirshfeld_spin": 0.0}], "angles_degrees": {"Cl–Ta–N": [169]}, "zero_point_energy_eV": 0.641, "harmonic_wavenumbers_cm⁻¹": "41 84 276 304 314 608 1506 3533 3671", "atoms_Å": "Ta 0.000 0.000 0.000; Cl 1.798 -1.222 -0.989; N -1.581 0.714 1.023; H -2.166 0.298 1.731; H -1.891 1.661 0.830"}}], "notes_on_the_results": {"doubts": ["The methods disagree on the spin of TaCl(NH2): the quartet is lower in PBE0-D3(BJ) and r²SCAN-D4, by up to 0.13 eV. The relaxed TaCl(NH2) is taken as the doublet in every method.", "In ωB97M-V, TaCl(NH2) is a mixture of spins (⟨S²⟩ is 0.95, against 0.75 for a pure doublet), and no energy is corrected for that.", "The singlet of TaCl(NH2)⁺ lies too close to its triplet to be sure of its spin.", "The methods disagree on the spin of TaCl(NH2)⁻: the singlet is lower in r²SCAN-D4, by up to 0.06 eV. The relaxed TaCl(NH2)⁻ is taken as the triplet in every method.", "In the reference determinant of B2GP-PLYP-D3(BJ), Ta(NH2) is a mixture of spins (⟨S²⟩ is 2.20, against 2.00 for a pure triplet), which makes B2GP-PLYP-D3(BJ) less sure.", "The doublet of Ta(NH2)⁺ lies too close to its quartet to be sure of its spin.", "The methods disagree on the spin of TaCl: the quintet is lower in PBE0-D3(BJ) and r²SCAN-D4, by up to 0.22 eV. The relaxed TaCl is taken as the triplet in every method.", "In the reference determinant of B2GP-PLYP-D3(BJ), TaCl is a mixture of spins (⟨S²⟩ is 2.36, against 2.00 for a pure triplet), which makes B2GP-PLYP-D3(BJ) less sure.", "In the reference determinant of B2GP-PLYP-D3(BJ), TaCl(NH2)⁻ at the neutral's structure is a mixture of spins (⟨S²⟩ is 2.19, against 2.00 for a pure triplet), which makes B2GP-PLYP-D3(BJ) less sure."]}, "run_times": ["search over shapes, conformers and spins, with the learned potential OrbMol-v2, 2 runs (4 to 5 atoms): 22 to 28 s each on 4 vCPUs (AMD EPYC).", "ωB97X-D3(BJ) relaxations of a neutral species, with its vibrations, and its single points in four functionals and with spin–orbit coupling, and its ions at that structure, its Hartree–Fock orbitals and its dipole in small fields, in PySCF, 5 runs (1 to 5 atoms): 20 to 1,334 s each on 4 vCPUs (AMD EPYC).", "CCSD(T) in a quadruple-zeta basis, in PySCF, 6 runs (5 atoms): 172 to 318 s each on 8 vCPUs (AMD EPYC, Intel Xeon).", "search over the ions' shapes, conformers and spins, with the learned potential OrbMol-v2, 3 runs (3 to 5 atoms): 13 to 31 s each on 4 vCPUs (AMD EPYC, Intel Xeon).", "ωB97X-D3(BJ) relaxations of a cation, with its vibrations, and its single points in four functionals and with spin–orbit coupling, in PySCF, 5 runs (1 to 5 atoms): 14 to 563 s each on 4 vCPUs (AMD EPYC, Intel Xeon).", "ωB97X-D3(BJ) relaxations of an anion, with its vibrations, and its single points in four functionals and with spin–orbit coupling, in PySCF, 5 runs (1 to 5 atoms): 13 to 983 s each on 4 vCPUs (AMD EPYC, Intel Xeon).", "CCSD(T) in a quadruple-zeta basis, in PySCF, 12 runs (1 to 4 atoms): 6 to 327 s each on 4 vCPUs (AMD EPYC, Intel Xeon)."]}